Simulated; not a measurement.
{"material": "amorphous SiO₂/largely crystalline HfO₂ with an oxide layer of 75% Ba and 25% Mg", "family": "dipole layers between amorphous silica and largely crystalline hafnia", "design": {"dopant": "Ba", "codopant": "Mg", "share": 25}, "added_cations_1e14_per_cm2": {"Ba": 5.44, "Mg": 1.81}, "method": "Learned potentials made this structure. NEP89 quenched the two films, and PET-MAD relaxed them, and then, with every mass set to 25 u, melted the middle of the stack at 5000 K, held it at 3200 K for 4.5 ps, cooled it to 1400 K in 9 ps and then to 100 K, and relaxed it. r²SCAN at 500 eV (PAW, Γ point, dipole correction) then relaxed it for up to 12 steps, towards 0.12 eV/Å. Atoms tagged 0 stayed where the potentials put them, and those tagged 2 moved as one body. The undoped stacks' and crystalline oxides' values were calculated beforehand in the DFT code, with the same PAW files. A threshold shift is the vacuum step of a blank, which is the same stack with a layer of HfO₂, less this stack's.", "check_against_measurements": "This method missed its check: for six elements, differences between mean shifts were 0.32 V off, where 0.25 was allowed and predicting no change gives 0.44. That supports a large change's direction, and not its size. The other quantities are unchecked. No measured shift was compared for Ba.", "limits": "There is no silicon channel, gate metal or fixed charge, and the layer was put at the interface by hand. The potentials have no explicit long-range electrostatics. PET-MAD's energies favour large dipoles more than r²SCAN's do, so it probably exaggerates differences between layers. The slab's free faces can set its gap. The melt's height is fixed by an assumed volume for each oxide, which the added thickness mostly repeats.", "note": "This is one small glass. Its step scatters from glass to glass by 0.6 to 1.2 V, depending on the layer, so only the mean of many is a prediction. A state's shares are as the DFT code divides it among the atoms, and another division would give other shares.", "zero_of_the_shifts": "The blank only adds HfO₂ to HfO₂, which should shift nothing, yet its vacuum step lies 0.26 ± 0.05 V from that of the stack with no layer, for an unknown cause. So the zero of these shifts is unsure by about that much, and those from the blank were mostly more negative than the measured ones.", "threshold_shift_of_all_cells_V": {"mean": -1.314, "standard_error": 0.082, "cells": 126, "mean_from_the_stack_with_no_layer": -1.048}, "r2SCAN": {"vacuum_step_hafnia_less_silica_eV": 0.339, "slab_gap_eV": 3.771, "highest_filled_state_shares": {"O": 0.96, "Si": 0.0, "Hf": 0.04, "Mg": 0.0, "Ba": 0.0}, "lowest_empty_state_shares": {"O": 0.68, "Si": 0.25, "Hf": 0.0, "Mg": 0.0, "Ba": 0.07}, "threshold_shift_V": -1.924, "largest_force_left_eV_per_angstrom": 0.106, "dopants": {"Ba": {"effective_coordination_number": 5.23, "oxygen_bond_angstrom": 2.679, "share_of_its_oxygens_on_Si": 0.46, "share_of_its_oxygens_on_Hf": 0.57}, "Mg": {"effective_coordination_number": 3.95, "oxygen_bond_angstrom": 1.98, "share_of_its_oxygens_on_Si": 0.75, "share_of_its_oxygens_on_Hf": 0.5}}, "Si_O_Si_bridges": 44, "oxygens_on_one_Si": 9, "O_O_bonds": 0}, "structure_from_the_learned_potentials": {"cell_angstrom": [10.5, 10.5, 29.0], "elements": "O O Si O O O O Si O O O Si O O O Si O Si Si O O O O O O O Si O Si Si O O O Si O O Si O Si O Si O O O O Si O O Si O Si O O O O Si O O Si O O Si Si O O Si Si O Si Si O O O Hf O Hf O Hf Hf Hf Hf Hf O O O O O Hf O O O O O O O Hf O Hf O Hf O Hf O O Hf O Hf O Hf O O O Hf O O O O Hf O O O O O Hf O Hf Hf O O O Hf O Hf O O O O Hf O Hf O O O O Mg Mg Ba Ba O O O O Ba O Ba Ba O Ba O O", "tags": "0111011001111001111101001101100101010000011001100000110001111011000011011112221212222212111212112221222111221211112221221212112112111111222221211111111111111111", "positions_angstrom": [[8.967, 6.445, 8.204], [10.194, 0.217, 13.155], [1.664, 1.842, 10.845], [5.174, 6.825, 9.668], [9.405, 0.626, 8.09], [8.638, 6.308, 12.708], [9.148, 4.954, 10.283], [9.169, 3.607, 6.335], [5.308, 5.463, 5.377], [5.765, 0.187, 14.435], [8.327, 8.956, 12.591], [8.682, 7.693, 13.602], [5.56, 9.409, 10.363], [7.286, 8.563, 7.968], [1.901, 3.538, 7.617], [0.714, 3.95, 12.811], [8.744, 0.328, 10.722], [2.047, 4.338, 8.985], [9.829, 10.461, 9.534], [2.728, 9.326, 9.645], [4.008, 9.13, 7.457], [3.644, 4.703, 9.2], [6.119, 5.39, 7.809], [0.86, 5.498, 8.878], [3.696, 9.62, 11.955], [7.728, 1.05, 12.933], [3.455, 10.267, 8.452], [7.084, 4.358, 11.713], [2.754, 8.604, 11.118], [6.698, 5.622, 6.257], [3.082, 10.198, 5.295], [0.659, 0.71, 10.148], [2.336, 0.606, 7.629], [8.83, 10.475, 12.366], [7.866, 4.524, 5.91], [1.274, 2.467, 12.324], [9.377, 0.523, 6.464], [7.292, 7.122, 5.902], [1.704, 3.716, 6.015], [3.676, 7.601, 5.162], [1.979, 0.696, 6.034], [1.432, 8.249, 12.13], [5.794, 7.553, 12.266], [3.804, 6.419, 7.341], [4.608, 0.813, 8.975], [2.123, 6.64, 12.434], [5.497, 1.116, 11.781], [8.884, 2.026, 6.011], [8.414, 7.812, 8.879], [9.402, 3.874, 7.92], [4.685, 5.792, 8.532], [0.396, 0.261, 5.886], [1.563, 3.242, 10.038], [1.241, 5.312, 12.053], [2.661, 4.949, 5.452], [9.754, 5.168, 8.825], [0.123, 4.007, 5.653], [9.59, 3.894, 12.511], [6.123, 1.334, 13.311], [2.741, 6.513, 13.874], [7.572, 7.564, 10.241], [7.172, 8.71, 6.334], [8.547, 4.967, 11.805], [3.138, 1.264, 10.916], [8.358, 9.813, 5.965], [4.127, 9.036, 5.84], [3.829, 6.07, 5.758], [2.122, 2.226, 5.458], [5.993, 7.849, 10.693], [4.489, 0.182, 10.853], [5.762, 9.239, 5.668], [9.69, 8.846, 9.234], [7.371, 2.467, 16.605], [6.099, 0.84, 16.621], [5.936, 2.78, 13.89], [3.784, 9.341, 22.304], [0.283, 5.46, 23.784], [2.031, 1.504, 23.407], [6.941, 7.667, 16.842], [7.28, 4.097, 22.314], [5.29, 5.824, 19.659], [2.033, 6.756, 23.412], [9.023, 5.507, 21.832], [7.285, 7.904, 23.838], [9.02, 0.256, 21.821], [0.282, 7.902, 23.834], [4.479, 2.088, 16.629], [0.282, 4.093, 22.309], [2.306, 2.229, 18.317], [3.92, 1.376, 20.04], [0.001, 2.019, 16.674], [5.535, 8.226, 22.023], [3.65, 9.347, 20.21], [2.031, 5.506, 21.828], [0.246, 4.307, 20.182], [3.45, 8.957, 16.532], [7.28, 2.652, 23.836], [7.282, 9.343, 22.304], [9.029, 2.98, 22.02], [9.229, 5.859, 19.539], [9.031, 8.226, 22.02], [0.281, 9.342, 22.305], [7.277, 0.21, 23.778], [5.804, 7.234, 18.422], [0.363, 3.014, 18.276], [1.654, 4.607, 17.856], [9.028, 1.506, 23.406], [5.53, 2.98, 22.022], [2.019, 5.244, 19.683], [5.534, 5.508, 21.83], [6.104, 1.539, 18.672], [7.101, 5.57, 16.276], [2.109, 8.247, 19.312], [4.81, 10.036, 17.654], [3.784, 0.207, 23.777], [2.034, 2.977, 22.017], [0.282, 2.65, 23.829], [7.259, 4.185, 17.597], [5.529, 0.257, 21.818], [3.783, 7.901, 23.834], [5.313, 4.427, 18.16], [2.033, 8.227, 22.02], [8.577, 7.195, 18.208], [5.534, 6.756, 23.417], [7.048, 9.496, 20.195], [4.269, 2.678, 18.557], [5.53, 1.502, 23.407], [9.257, 4.437, 18.042], [3.783, 4.189, 20.128], [0.274, 0.209, 23.777], [5.374, 10.377, 19.666], [2.474, 7.512, 17.411], [1.976, 0.681, 19.727], [0.185, 1.566, 19.612], [5.082, 8.055, 15.697], [0.634, 6.797, 19.526], [7.279, 5.46, 23.794], [9.031, 6.757, 23.416], [3.779, 2.649, 23.836], [3.782, 4.093, 22.311], [2.029, 0.254, 21.824], [2.163, 9.946, 18.117], [3.782, 5.459, 23.786], [3.433, 6.718, 19.808], [0.888, 9.27, 13.805], [5.826, 8.698, 13.93], [0.904, 6.157, 15.886], [9.073, 2.459, 14.726], [0.898, 3.95, 14.392], [0.688, 9.443, 20.183], [10.118, 7.85, 14.297], [3.101, 6.995, 11.141], [6.906, 2.529, 9.988], [7.346, 9.698, 16.852], [5.616, 5.364, 13.869], [2.269, 1.822, 15.432], [2.315, 9.685, 15.101], [9.078, 10.117, 18.868], [7.459, 7.702, 14.663], [7.302, 4.995, 19.77]]}, "structure_after_r2SCAN": {"cell_angstrom": [10.5, 10.5, 29.0], "elements": "O O Si O O O O Si O O O Si O O O Si O Si Si O O O O O O O Si O Si Si O O O Si O O Si O Si O Si O O O O Si O O Si O Si O O O O Si O O Si O O Si Si O O Si Si O Si Si O O O Hf O Hf O Hf Hf Hf Hf Hf O O O O O Hf O O O O O O O Hf O Hf O Hf O Hf O O Hf O Hf O Hf O O O Hf O O O O Hf O O O O O Hf O Hf Hf O O O Hf O Hf O O O O Hf O Hf O O O O Mg Mg Ba Ba O O O O Ba O Ba Ba O Ba O O", "tags": "0111011001111001111101001101100101010000011001100000110001111011000011011112221212222212111212112221222111221211112221221212112112111111222221211111111111111111", "positions_angstrom": [[8.967, 6.445, 8.204], [10.141, 0.107, 13.029], [1.623, 1.792, 10.809], [5.141, 6.856, 9.623], [9.405, 0.626, 8.09], [8.579, 6.225, 12.564], [9.064, 4.927, 10.217], [9.169, 3.607, 6.335], [5.308, 5.463, 5.377], [5.649, -0.009, 14.254], [8.135, 8.912, 12.604], [8.508, 7.567, 13.51], [5.535, 9.386, 10.345], [7.286, 8.563, 7.968], [1.901, 3.538, 7.617], [0.559, 3.87, 12.72], [8.666, 0.242, 10.684], [2.044, 4.332, 8.99], [9.792, 10.432, 9.53], [2.709, 9.278, 9.6], [4.008, 9.13, 7.457], [3.64, 4.702, 9.193], [6.119, 5.39, 7.809], [0.86, 5.498, 8.878], [3.632, 9.514, 11.914], [7.652, 1.005, 12.885], [3.455, 10.267, 8.452], [6.961, 4.274, 11.602], [2.687, 8.515, 11.063], [6.698, 5.622, 6.257], [3.082, 10.198, 5.295], [0.61, 0.684, 10.117], [2.336, 0.606, 7.629], [8.734, 10.402, 12.341], [7.866, 4.524, 5.91], [1.209, 2.416, 12.269], [9.377, 0.523, 6.464], [7.292, 7.122, 5.902], [1.704, 3.716, 6.015], [3.676, 7.601, 5.162], [1.979, 0.696, 6.034], [1.29, 8.16, 11.957], [5.721, 7.442, 12.182], [3.804, 6.419, 7.341], [4.608, 0.813, 8.975], [1.95, 6.564, 12.356], [5.421, 1.067, 11.723], [8.884, 2.026, 6.011], [8.414, 7.812, 8.879], [9.402, 3.874, 7.92], [4.685, 5.792, 8.532], [0.396, 0.261, 5.886], [1.58, 3.194, 10.002], [1.124, 5.208, 11.938], [2.661, 4.949, 5.452], [9.754, 5.168, 8.825], [0.123, 4.007, 5.653], [9.462, 3.763, 12.333], [6.031, 1.219, 13.248], [2.469, 6.475, 13.83], [7.557, 7.558, 10.222], [7.172, 8.71, 6.334], [8.42, 4.882, 11.702], [3.072, 1.165, 10.889], [8.358, 9.813, 5.965], [4.127, 9.036, 5.84], [3.829, 6.07, 5.758], [2.122, 2.226, 5.458], [5.977, 7.829, 10.658], [4.426, 0.099, 10.849], [5.762, 9.239, 5.668], [9.696, 8.824, 9.207], [7.036, 1.995, 16.498], [5.751, 0.426, 16.421], [5.832, 2.657, 13.832], [3.294, 8.761, 21.97], [-0.208, 4.88, 23.45], [1.541, 0.925, 23.073], [6.594, 7.215, 16.645], [6.789, 3.517, 21.98], [4.806, 5.312, 19.352], [1.542, 6.177, 23.078], [8.532, 4.928, 21.498], [6.794, 7.325, 23.505], [8.529, -0.323, 21.487], [-0.209, 7.323, 23.501], [4.108, 1.623, 16.347], [-0.209, 3.514, 21.975], [1.846, 1.679, 17.97], [3.413, 0.835, 19.737], [-0.425, 1.642, 16.252], [5.044, 7.647, 21.689], [3.184, 8.795, 19.878], [1.54, 4.926, 21.495], [-0.235, 3.783, 19.845], [3.123, 8.485, 16.206], [6.789, 2.072, 23.502], [6.791, 8.763, 21.97], [8.538, 2.401, 21.686], [8.799, 5.32, 19.254], [8.54, 7.647, 21.686], [-0.21, 8.762, 21.972], [6.786, -0.37, 23.444], [5.372, 6.718, 18.137], [-0.075, 2.503, 17.92], [1.253, 4.067, 17.537], [8.537, 0.926, 23.072], [5.04, 2.4, 21.689], [1.563, 4.693, 19.372], [5.043, 4.929, 21.496], [5.635, 1.057, 18.472], [6.72, 5.105, 15.976], [1.665, 7.715, 18.957], [4.378, 9.585, 17.356], [3.293, -0.373, 23.443], [1.543, 2.398, 21.683], [-0.208, 2.07, 23.496], [6.779, 3.749, 17.358], [5.038, -0.322, 21.485], [3.292, 7.322, 23.5], [4.82, 3.941, 17.851], [1.542, 7.648, 21.686], [8.187, 6.713, 17.917], [5.043, 6.176, 23.083], [6.555, 8.922, 19.878], [3.793, 2.156, 18.274], [5.039, 0.923, 23.073], [8.834, 3.985, 17.686], [3.308, 3.64, 19.813], [-0.217, -0.37, 23.443], [4.897, 9.851, 19.366], [2.128, 7.022, 17.063], [1.497, 0.138, 19.392], [-0.28, 1.063, 19.26], [4.81, 7.646, 15.391], [0.194, 6.241, 19.077], [6.788, 4.88, 23.46], [8.54, 6.178, 23.082], [3.288, 2.07, 23.502], [3.292, 3.514, 21.977], [1.538, -0.325, 21.49], [1.705, 9.406, 17.79], [3.291, 4.88, 23.452], [2.959, 6.171, 19.48], [0.699, 9.081, 13.666], [5.71, 8.515, 13.838], [0.264, 5.88, 15.91], [8.615, 2.748, 14.636], [0.651, 3.887, 14.297], [0.22, 8.885, 19.841], [9.933, 7.736, 14.203], [3.029, 6.901, 11.122], [6.88, 2.361, 9.949], [6.916, 9.241, 16.673], [5.21, 5.242, 13.718], [1.886, 1.528, 15.104], [2.16, 9.466, 14.838], [8.593, 9.659, 18.654], [7.29, 7.397, 14.546], [6.849, 4.482, 19.427]]}, "run_times": ["melt and quench of 2 cells with the learned potential PET-MAD, 64 runs (160 atoms): 1,938 to 5,224 s each on 4 vCPUs (AMD EPYC, Intel Xeon).", "r²SCAN relaxation, 127 runs (160 atoms): 118 to 1,087 s each on 16 vCPUs (AMD EPYC, Intel Xeon).", "HSE06 single point, 4 runs (160 atoms): 480 to 941 s each on 16 vCPUs (AMD EPYC, Intel Xeon)."]}